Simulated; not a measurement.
{"material": "amorphous C₄₀H₃₈Si₂₂ at 1.772 g/cm³", "nominal_atomic_percent": {"C": 40.0, "H": 38.0, "Si": 22.0}, "how_its_cells_were_made": "Learned potentials (NEPs) cooled 6 melts of about 137 atoms (starting temperature 3300 to 4000 K) at 7.2 to 33 K/ps, at the stated density. Of several coolings of each, the amorphous one of lowest energy was annealed by the learned potential PET-MAD. The amorphous ones were 6 from the NEP fitted to PBEsol. VASP, in r²SCAN+rVV10 without spin, then relaxed each glass's atoms at 0 K. Springs hindered gas molecules from forming while it was hot. The density is an input. So fast a quench leaves far more dangling bonds than a real film has, and the composition may really crystallise or unmix.", "remarks": ["Some of these results are doubtful; see the notes after them."], "cell": "Number 2 of 5. One cell's values scatter about the glass's.", "atoms_in_the_cell": {"C": 55, "H": 52, "Si": 30}, "structure": {"method": "A learned potential's quench, last relaxed in r²SCAN+rVV10 by our DFT code.", "cubic_cell_side_angstrom": 11.339, "positions_angstrom": {"C": [[9.81, 10.56, 0.48], [3.9, 6.95, 8.14], [8.08, 9.89, 8.76], [0.25, 9.79, 9.6], [3.74, 0.37, 9.48], [7.03, 4.18, 8.37], [4.77, 2.41, 7.19], [8.54, 3.78, 8.55], [1.67, 3.53, 11.11], [5.16, 6.03, 10.42], [3.35, 1.88, 2.88], [3.14, 7.92, 7.17], [9.96, 3.71, 5.76], [0.67, 6.56, 1.59], [6.28, 9.78, 3.21], [3.32, 4.98, 6.83], [7.66, 7.05, 9.35], [8.28, 1.05, 6.9], [5.28, 9.16, 9.57], [2.68, 8.08, 10.78], [2.16, 5.58, 5.94], [3.86, 2.65, 1.66], [4.83, 5.36, 6.51], [2.96, 0.64, 10.6], [9.79, 7.28, 10.59], [10.61, 2.33, 5.56], [6.71, 1.09, 9.18], [2.06, 11.1, 0.21], [4.66, 3.01, 10.29], [0.62, 8.41, 5.7], [7.79, 3.24, 0.32], [0.31, 4.1, 8.44], [3.19, 5.53, 8.27], [3.53, 6.55, 1.93], [3.11, 0.64, 5.81], [6.2, 7.63, 7.03], [0.08, 11.34, 6.79], [5.01, 10.41, 2.53], [2.55, 10.73, 5.13], [8.27, 7.27, 10.73], [4.78, 9.89, 1.11], [2.28, 1.91, 5.68], [6.78, 0.52, 10.67], [6.02, 1.05, 4.48], [0.71, 7.23, 8.51], [5.38, 2.32, 1.72], [5.27, 6.5, 7.55], [9.02, 10.95, 4.5], [9.75, 0.82, 9.41], [10.89, 1.37, 10.34], [2.19, 4.98, 10.74], [1.35, 2.86, 8.02], [9.38, 9.38, 8.06], [2.69, 9.3, 7.77], [5.46, 10.78, 7.05]], "H": [[8.45, 6.87, 8.61], [9.74, 9.54, 0.85], [5.53, 9.97, 6.31], [5.74, 8.21, 6.23], [6.52, 3.54, 9.09], [4.94, 5.72, 5.48], [7.68, 1.66, 6.21], [2.06, 10.97, 4.18], [8.63, 2.91, 11.06], [2.55, 5.93, 4.98], [6.43, 2.07, 4.45], [5.58, 5.92, 0.07], [10.28, 7.62, 0.16], [10.12, 6.25, 10.43], [3.02, 0.43, 6.91], [9.19, 9.1, 7.02], [10.87, 8.4, 5.77], [7.65, 4.31, 0.17], [3.41, 2.56, 3.73], [11.04, 2.28, 4.54], [2.09, 0.28, 1.18], [11.15, 6.05, 1.15], [3.69, 3.73, 1.75], [0.91, 6.05, 2.53], [9.69, 10.45, 3.79], [10.46, 1.82, 11.25], [3.33, 9.99, 4.92], [9.83, 5.88, 7.36], [7.97, 6.5, 0.12], [8.91, 3.73, 5.43], [1.42, 4.81, 5.69], [1.09, 3.49, 0.7], [9.55, 11.23, 1.32], [3.73, 8.06, 6.26], [2.34, 1.47, 2.85], [4.15, 10.08, 3.13], [3.21, 7.34, 2.64], [7.1, 7.18, 6.59], [5.92, 3.07, 2.31], [2.07, 2.23, 4.68], [7.93, 8.21, 11.17], [0.9, 8.34, 4.64], [6.82, 9.17, 2.48], [7.48, 0.53, 2.4], [6.79, 3.59, 5.64], [5.98, 9.1, 4.01], [0.36, 7.58, 1.86], [10.47, 4.45, 5.14], [8.06, 3.08, 1.37], [8.85, 4.1, 9.55], [3.52, 5.62, 2.49], [4.55, 6.79, 1.64]], "Si": [[9.74, 0.62, 5.77], [4.3, 7.61, 9.88], [1.67, 8.69, 9.24], [4.2, 10.24, 8.38], [8.44, 1.89, 8.55], [4.95, 1.79, 8.93], [5.94, 3.84, 6.84], [2.24, 6.49, 0.55], [0.17, 10.99, 10.96], [4.99, 0.94, 2.92], [10.6, 10.79, 8.32], [4.95, 0.92, 6.01], [6.81, 8.54, 8.65], [0.65, 2.77, 9.71], [2.99, 3.11, 6.96], [7.13, 11.21, 7.78], [1.48, 7.16, 6.75], [3.21, 2.4, 11.28], [1.4, 5.54, 9.02], [8.55, 11.01, 10.38], [3.17, 9.56, 0.4], [7.39, 11.22, 3.78], [1.37, 10.02, 6.38], [10.52, 8.25, 9.13], [6.37, 5.82, 8.99], [0.7, 1.76, 6.62], [3.92, 4.75, 9.93], [6.22, 2.25, 0.08], [10.01, 4.4, 7.51], [5.65, 10.33, 10.97]]}}, "density": {"method": "It's an input.", "g_per_cm3": 1.77}, "pressure": {"method": "The static pressure at that density, in r²SCAN+rVV10 by our DFT code.", "known_error": "It was within 1.5 GPa of VASP's in 19 films. It depends on the quench, and isn't a prediction of a deposited film's stress.", "gpa": -1.0}, "thermal_conductivity": {"method": "Calculated by the harmonic theory of Allen and Feldman, in r²SCAN+rVV10 without spin, by our plane-wave PAW DFT code. That relaxed the cell's atoms again at its volume, to 0.003 eV/Å, and found its force constants by perturbation theory, at 500 eV and the k-point (¼, ¼, ¼). They were interpolated to 4×4×4 wavevectors, with the long-ranged forces of the Born charges. A mode's diffusivity sums its couplings to the others by the heat flux, and we gave that sum's delta function a Gaussian's standard deviation of 1.8 meV, which is four spacings of the lower half of the modes. The modes have Bose–Einstein statistics, and the structure is frozen at every temperature. Anharmonicity, the long free paths of sound waves, any electrons' heat and a film's interfaces are left out.", "known_error": "It failed its check, and can read far too low. For 17 films of silicon nitride, silicon and carbon at room temperature, it gave a median 0.7 of the measured value, and 0.4 to 1.0 for eight in ten. It told them apart no better than one constant does. Hydrogenated silicon came out at a third of the measured value, and a bulk diamond-like carbon at under a tenth. Three carbon films read 0.8 to 1.5 at room temperature, and 0.4 to 0.9 at 100 K.", "cautions": ["Some of these results are doubtful; see the notes after them."], "at_300_k_w_per_m_k": 0.606, "along_x_y_and_z_at_300_k_w_per_m_k": [0.813, 0.724, 0.281], "by_temperature_w_per_m_k": {"100 K": 0.276, "150 K": 0.399, "200 K": 0.49, "250 K": 0.556, "300 K": 0.606, "400 K": 0.67, "500 K": 0.708, "600 K": 0.732}, "notes_on_the_results": {"cautions": ["In this cell, halving or doubling the Gaussian changes the value at 100 K by 15%."]}}, "dielectric_response": {"method": "Perturbation theory in r²SCAN+rVV10 by our DFT code, on a shifted 2×2×2 mesh, with the ions' part from the harmonic modes at Γ. One soft mode can dominate that part in a cell.", "known_error": "These weren't checked against measurements, and defect levels in a quenched cell's gap can inflate them. In 16 cells the electronic constant was a median 7% above that of a method in VASP, and the static one 11%.", "electronic_dielectric_constant": 4.18, "static_dielectric_constant": 5.35, "mean_born_charges_e": {"C": -1.14, "H": -0.05, "Si": 2.17}}, "notes_on_the_results": {"remarks": ["At this density 1 of the 6 melts ended with a large hole, or with no network that runs through the cell in all three directions, and is left out.", "The cells together hold free molecules, which a real film might lose: 1 CH4."]}, "run_times": ["r²SCAN+rVV10 relaxation, perturbation theory with a field and Allen–Feldman sums in our DFT code (137 atoms): 910 s on 16 vCPUs (AMD EPYC)."]}